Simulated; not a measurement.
{"material": "amorphous Si₃₈Ge₂₃Se₃₉", "family": "infrared chalcogenide glasses", "design": {"base": "Ge", "second": "Se", "second_percent": 39, "third": "Si", "third_percent": 38, "fourth": null, "fourth_percent": 0}, "nominal_atomic_percent": {"Ge": 23.0, "Se": 39.0, "Si": 38.0}, "method": "One cell of this glass, which learned potentials quenched from the melt and DFT then relaxed. One cell's values scatter about the glass's. The melts were cooled under a load, which was chosen to bring six trial glasses near their measured densities. So fast a quench leaves more disorder than a real glass has, and the composition may really crystallise or unmix. VASP then calculated the cells in r²SCAN+rVV10 at one k-point, without spin. A cell counts as relaxed if no force is over 0.15 eV/Å. A learned potential proposes how the ions follow a strain or a field, and directions in which it slides are pinned. That can leave one cell's modulus a fifth too high. The moduli are Voigt's averages, an upper bound. Neighbours are counted within 0.4 Å of the sum of their covalent radii but not across four-membered rings, and their means are over the atoms. The mean bond length averages each kind of bond's median. The formation energy is from the elements' crystals and molecules, whose runs had their own cutoff and k-meshes, with no correction. The electrons' responses are plain r²SCAN's. The spectrum is of independent electrons on a finer mesh, with the empty bands raised by HSE06's shift. Tauc's line is fitted where α is 100,000 to 400,000 per cm. The index is at 1550 nm, from that spectrum alone. The index leaves out the defects' absorption, below the Tauc gap or under 0.25 eV in r²SCAN. A nearly gapless cell's index can be a fifth from the others'.", "check_against_measurements": {"summary": "Against measurements on chalcogenide films and glasses, this method's mean error, and its root-mean-square error in a change, were: density 3% low and 4% (32 cases, and 1 with no value); Young's modulus 14% low and 20% (32 cases); index 7% high and 11% (18 cases); dielectric constant κ 4% high and 24% (8 cases, and 2 with no value); Tauc gap 22% low and 29% (27 cases). Over amorphous materials of all sorts, they were 1% high and 2% for 50 bond lengths, and 1% high and 13% for 53 coordination numbers. Between like materials the Tauc gap did no better than predicting no change. There were too few cases to judge dielectric constant κ. No formation energy or thermal conductivity was compared.", "properties": {"density": {"bar": "met", "least_change_taken_as_resolved": "10%"}, "Young's modulus": {"bar": "missed, with an error in a change of 20%, against a bar of 13% and 44% for predicting no change", "least_change_taken_as_resolved": "22%"}, "refractive index": {"bar": "missed, with an error in a change of 11%, against a bar of 3.5% and 22% for predicting no change", "least_change_taken_as_resolved": "13%"}, "mean bond length": {"bar": "missed, with an error in a change of 2.7% among films, against a bar of 2% and 22% for predicting no change", "least_change_taken_as_resolved": "4%"}, "mean coordination number": {"bar": "missed, with an error in a change of 13% (15% among films), against a bar of 10% and 69% for predicting no change", "least_change_taken_as_resolved": "17%"}}, "failed": {"Tauc gap, between like materials": "an error in a change of 29%, against a bar of 9% and 24% for predicting no change"}}, "atoms_in_the_cell": {"Ge": 23, "Se": 39, "Si": 38}, "density_g_per_cm3": 3.702, "youngs_modulus_gpa": 41.383, "mean_coordination": 3.22, "mean_bond_length_angstrom": 2.371, "formation_energy_ev_per_atom": -0.115, "static_dielectric_constant": 10.799, "refractive_index": 3.0, "tauc_gap_ev": 1.269, "bulk_modulus_gpa": 24.466, "shear_modulus_gpa": 16.987, "electronic_dielectric_constant": 8.269, "hse06_gap_between_levels_at_gamma_ev": 1.296, "failures": [], "structure_from_the_learned_potential": {"cubic_cell_side_angstrom": 13.8, "positions_angstrom": {"Ge": [[12.838, 9.892, 9.665], [1.075, 8.594, 10.215], [8.436, 12.998, 0.739], [7.879, 1.538, 0.115], [1.428, 10.678, 5.855], [10.479, 6.02, 1.536], [8.068, 6.755, 1.559], [7.101, 12.266, 2.75], [7.122, 7.944, 9.27], [9.04, 2.91, 1.663], [13.574, 10.414, 3.901], [11.415, 3.655, 1.618], [7.922, 11.385, 9.265], [3.685, 11.514, 4.946], [8.283, 8.887, 4.754], [12.942, 9.416, 13.798], [7.691, 13.74, 8.571], [10.842, 13.569, 0.256], [8.435, 8.23, 7.161], [5.975, 10.098, 8.436], [11.748, 11.384, 0.869], [13.461, 8.579, 2.25], [5.873, 11.471, 6.226]], "Se": [[10.297, 6.8, 6.765], [9.71, 10.457, 7.921], [4.411, 3.193, 5.459], [9.68, 10.039, 1.484], [7.557, 8.06, 13.077], [12.541, 3.536, 8.802], [0.005, 5.79, 6.139], [1.13, 5.002, 2.614], [11.063, 6.081, 13.003], [3.364, 0.029, 3.85], [13.041, 9.594, 7.228], [7.968, 4.646, 11.302], [2.641, 11.252, 1.226], [5.134, 3.926, 1.564], [2.767, 7.368, 0.307], [11.18, 8.247, 10.249], [3.66, 0.192, 7.614], [1.847, 2.098, 10.511], [5.037, 6.821, 3.78], [2.681, 8.559, 5.935], [9.153, 3.157, 7.01], [13.084, 13.626, 8.9], [7.744, 4.951, 4.332], [2.486, 4.917, 8.217], [5.994, 5.978, 8.264], [0.636, 5.209, 11.534], [12.299, 2.25, 12.414], [10.83, 13.692, 5.924], [2.294, 10.411, 8.964], [4.255, 5.155, 11.544], [11.794, 3.448, 4.072], [3.819, 12.827, 10.748], [12.881, 12.346, 2.733], [0.843, 1.97, 5.998], [5.441, 2.61, 9.213], [9.019, 1.37, 3.53], [0.497, 12.338, 12.072], [4.209, 0.812, 13.49], [4.478, 9.293, 12.006]], "Si": [[11.434, 1.376, 9.031], [8.08, 2.797, 5.027], [5.726, 1.746, 1.124], [9.659, 0.996, 7.565], [4.247, 10.753, 9.986], [6.79, 8.148, 3.076], [1.613, 7.233, 2.328], [11.846, 7.121, 3.161], [11.254, 8.274, 12.535], [10.507, 1.478, 11.151], [2.608, 9.578, 13.501], [11.7, 10.061, 5.395], [7.086, 12.01, 12.819], [6.186, 9.96, 13.529], [5.605, 13.619, 11.93], [5.696, 0.478, 3.187], [0.789, 10.045, 12.194], [3.085, 1.423, 5.807], [9.965, 11.603, 5.871], [7.288, 4.513, 2.075], [10.554, 8.09, 4.865], [0.682, 3.92, 7.22], [7.882, 11.243, 4.832], [5.996, 4.629, 10.083], [13.075, 5.277, 3.996], [3.871, 10.262, 2.894], [6.806, 1.204, 10.41], [9.398, 9.533, 13.057], [13.685, 3.184, 10.876], [10.55, 12.962, 11.713], [3.198, 8.198, 3.752], [8.348, 2.372, 11.693], [5.891, 13.757, 6.928], [2.453, 4.313, 10.445], [8.847, 11.352, 11.497], [6.013, 10.14, 2.074], [6.093, 1.626, 5.215], [12.515, 12.181, 10.626]]}}, "structure_relaxed_by_dft": {"cubic_cell_side_angstrom": 13.767, "positions_angstrom": {"Ge": [[12.76, 9.791, 9.626], [1.036, 8.509, 10.251], [8.384, 12.978, 0.705], [7.859, 1.556, 0.099], [1.431, 10.94, 5.996], [10.472, 5.977, 1.58], [8.072, 6.795, 1.613], [7.089, 12.241, 2.731], [7.057, 7.955, 9.246], [9.008, 2.965, 1.648], [13.657, 10.487, 3.962], [11.391, 3.62, 1.575], [7.899, 11.336, 9.222], [3.653, 11.485, 4.897], [8.255, 8.851, 4.745], [12.896, 9.366, 0.059], [7.683, 13.68, 8.533], [10.778, 13.525, 0.285], [8.408, 8.19, 7.151], [5.933, 10.094, 8.387], [11.708, 11.357, 0.894], [13.453, 8.612, 2.332], [5.846, 11.409, 6.159]], "Se": [[10.263, 6.762, 6.741], [9.726, 10.417, 7.905], [4.465, 3.197, 5.453], [9.619, 10.021, 1.492], [7.537, 7.99, 13.048], [12.513, 3.501, 8.736], [0.069, 5.766, 6.09], [1.116, 5.029, 2.514], [10.995, 6.06, 13.004], [3.368, 0.072, 3.751], [12.973, 9.315, 7.269], [7.988, 4.608, 11.241], [2.615, 11.281, 1.219], [5.124, 3.964, 1.547], [2.87, 7.416, 0.396], [11.115, 8.14, 10.253], [3.673, 0.173, 7.557], [1.828, 2.079, 10.51], [5.002, 6.845, 3.874], [2.683, 8.725, 5.978], [9.143, 3.146, 7.008], [13.076, 13.56, 8.841], [7.752, 4.952, 4.35], [2.5, 4.887, 8.199], [6.017, 5.942, 8.228], [0.634, 5.202, 11.523], [12.222, 2.29, 12.398], [10.829, 13.679, 5.889], [2.26, 10.312, 8.996], [4.266, 5.129, 11.527], [11.828, 3.383, 4.023], [3.728, 12.787, 10.741], [12.724, 12.353, 2.792], [0.875, 1.952, 5.921], [5.393, 2.575, 9.189], [9.052, 1.394, 3.49], [0.445, 12.266, 12.044], [4.176, 0.891, 13.403], [4.442, 9.234, 11.928]], "Si": [[11.424, 1.356, 9.014], [8.101, 2.793, 5.009], [5.712, 1.782, 1.089], [9.652, 0.981, 7.538], [4.219, 10.725, 9.978], [6.72, 8.161, 3.083], [1.64, 7.262, 2.369], [11.834, 7.11, 3.177], [11.21, 8.249, 12.529], [10.478, 1.428, 11.122], [2.605, 9.588, 13.483], [11.753, 10.019, 5.408], [7.019, 11.967, 12.76], [6.15, 9.895, 13.457], [5.537, 13.568, 11.883], [5.687, 0.494, 3.14], [0.761, 9.973, 12.194], [3.123, 1.427, 5.745], [9.99, 11.567, 5.862], [7.263, 4.556, 2.101], [10.542, 8.08, 4.859], [0.714, 3.884, 7.17], [7.906, 11.228, 4.808], [5.993, 4.59, 10.054], [13.071, 5.249, 3.957], [3.859, 10.263, 2.859], [6.763, 1.165, 10.365], [9.36, 9.523, 13.018], [13.631, 3.178, 10.849], [10.538, 12.889, 11.692], [3.176, 8.246, 3.811], [8.314, 2.34, 11.63], [5.904, 13.691, 6.862], [2.449, 4.293, 10.433], [8.801, 11.334, 11.447], [5.98, 10.131, 2.033], [6.121, 1.615, 5.17], [12.472, 12.112, 10.547]]}}, "run_times": ["melt and quench on a learned NEP in LAMMPS, and an anneal on PET-MAD-S 1.6, 6 runs (100 atoms): 994 to 1,846 s each on 4 vCPUs (AMD EPYC).", "r²SCAN+rVV10 relaxation in VASP, 6 runs (100 atoms): 340 to 1,482 s each on 16 vCPUs (AMD EPYC).", "r²SCAN response to a field in VASP, 4 runs (100 atoms): 1,239 to 5,072 s each on 16 vCPUs (AMD EPYC, Intel Xeon).", "r²SCAN+rVV10 force constants in VASP, 4 runs (100 atoms): 343 to 655 s each on 16 vCPUs (AMD EPYC, Intel Xeon).", "r²SCAN+rVV10 elastic constants in VASP, 6 runs (100 atoms): 567 to 1,077 s each on 16 vCPUs (AMD EPYC, Intel Xeon).", "HSE06 levels in VASP, 4 runs (100 atoms): 127 to 151 s each on 16 vCPUs (AMD EPYC).", "r²SCAN optical spectrum in VASP, 4 runs (100 atoms): 357 to 594 s each on 16 vCPUs (AMD EPYC, Intel Xeon)."]}